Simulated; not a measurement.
{"formula": "HfCoZn2", "space_group": "Pmmn", "property": "orbital make-up of the electronic states", "method": {"name": "r²SCAN, with Löwdin's projections of the states", "program": "our DFT code", "known_error": "In our tests on 61 crystals, our DFT code and VASP agreed within 0.05 eV on a centre and 1 point on a share nine times in ten, but another choice of orbitals often changes a share by 10 to 60% of itself, and typically moves a centre by 0.1 eV, or by 0.3 for an early metal's d and 0.7 for a metal's p."}, "notes": ["Our DFT code projects the states on free atoms' orbitals, made orthogonal by Löwdin's method, and our own script averages over energy, so counts and shares are approximate.", "A shell's centre is the mean energy of the middle 80% of its filled states, over all its element's atoms, and its marks are the means around their 10% and 90% points. Its count includes its share of the bonds, so a formally empty shell has one too.", "In our tests against measurement (in arXiv:1505.05245 and arXiv:2007.11150), r²SCAN put the d states of Zn and Cd 1.6 to 3.2 eV too high.", "Energies are from the Fermi level, and states are counted down to −12 eV, or −17 for Hf 5d and Zn 3d. A shell may have gaps between its marks, so its centre is a mean and needn't be a level. Weight in a distant band can pull a mark far out, and the centre too.", "Densities of states are of both spins, and are converged to about 5%, except beside narrow peaks and in dips. Those at the Fermi level are averaged over about 0.1 eV, so beside a steep edge they take in its tail.", "The rest of the states lies in shells that aren't named, such as most elements' outer s, or in no orbital, as between the atoms. Most metals' empty p shells aren't projected on, so their neighbours' counts and shares take in part of that weight.", "These states are calculated without spin–orbit coupling, which would split Hf 5d.", "The remaining notes are on the crystal's structure and ground state.", "r²SCAN puts the magnetic metals Cr, Fe and Co too low in energy beside many of their compounds, so one that has been made can seem unstable, most of all where that element is among its competing phases."], "caution": "The crystal's structure or ground state is in some doubt; see the notes after the results.", "structure": {"origin_choice": 2, "cell": {"a": 4.316, "b": 5.551, "c": 4.869}, "sites": [["Hf", "2a", 0.25, 0.25, 0.1149], ["Co", "2b", 0.25, 0.75, 0.1908], ["Zn", "4e", 0.25, 0.5044, 0.6389]], "relaxed_in": "r²SCAN", "starting_structure": "a guess, made by putting other elements into a known structure and scaling its cell"}, "values": {"filled_shells": {"Hf 5d": {"electrons_per_atom": 3.7, "centre_eV": -2.38, "lower_mark_eV": -6.1, "upper_mark_eV": -0.5}, "Co 3d": {"electrons_per_atom": 7.9, "centre_eV": -1.94, "lower_mark_eV": -3.3, "upper_mark_eV": -0.7}, "Zn 3d": {"electrons_per_atom": 9.9, "centre_eV": -7.58, "lower_mark_eV": -8.0, "upper_mark_eV": -7.1}}, "states_at_the_fermi_level_per_eV_per_atom": 0.43, "mean_states_per_eV_per_atom_in_ranges_from_the_fermi_level": {"−1.5 to 0 eV": 0.82, "−0.3 to 0 eV": 0.49, "0 to 0.3 eV": 0.45, "0 to 1.5 eV": 0.53}, "shares_at_the_fermi_level_percent": {"Co 3d": 39, "Hf 5d": 36, "Zn 3d": 2, "the rest": 23}, "states_at_the_fermi_level_per_eV_per_atom_of_its_element": {"Hf 5d": 0.61, "Co 3d": 0.67, "Zn 3d": 0.013}}, "ground_state": {"method": "r²SCAN", "program": "our DFT code", "energy_above_hull_meV_per_atom": 61, "magnetic_order": "antiferromagnetic"}, "repeats": [{"of": "the analysis of the shells", "report": ["Our own script projected VASP's r²SCAN states of our DFT code's structure on free atoms' orbitals, made orthogonal by Löwdin's method, so counts and shares are approximate.", "Filled states per atom, of the shells that this analysis covers, with their centre, and in brackets their mean energies around the 10% and the 90% mark: Hf 5d, 3.7 electrons at −2.36 eV (−5.98 to −0.47); Co 3d, 7.9 electrons at −1.96 eV (−3.30 to −0.75); Zn 3d, 9.9 electrons at −7.59 eV (−8.02 to −7.10).", "Energies are from the Fermi level, and states are counted down to −12 eV, or −17 for Hf 5d and Zn 3d. A shell may have gaps between its marks, and a little weight in a distant band can pull either one far out."]}, {"of": "the analysis of the Fermi level", "report": ["Our own script projected VASP's r²SCAN states of our DFT code's structure on free atoms' orbitals, made orthogonal by Löwdin's method, so counts and shares are approximate.", "States at the Fermi level, per eV and per atom of each element: Hf 5d 0.605, Co 3d 0.649 and Zn 3d 0.012. So the states there are 36% Hf 5d, 39% Co 3d, 1% Zn 3d and 23% in other orbitals.", "All the states, of both spins, per eV and atom: 0.417 at the Fermi level. Below it they average 0.482 over 0.3 eV and 0.806 over 1.5 eV, and above it 0.451 and 0.525.", "Within 1.5 eV of the Fermi level, and averaged over about 0.1 eV, that density is highest (1.39) at −1.40 eV. It is lowest (0.19) at +0.55 eV."]}], "notes_on_the_results": {"notes": ["Within 1.5 eV of the Fermi level the density of states, per eV and atom and averaged over about 0.1 eV, is highest (1.39) at −1.40 eV. Within 1.5 eV of the Fermi level it is lowest (0.19) at +0.55 eV.", "The remaining notes are on the crystal's structure and ground state.", "Started from a learned potential's guess instead, DFT relaxes the crystal into another form, with space group Pmmn and 14.88 Å³ per atom, which is 11 meV per atom lower, and which the energy above the hull doesn't count.", "Only some starts reach its moments, and DFT often gives such a metal moments that the real one lacks, so this one's may not be real."]}, "run_times": {"this_property": ["Our DFT code, r²SCAN single point with density of states (16 atoms, 224 k-points, 1,260-point k-mesh for the density of states, spin-polarised): 87 s on 16 vCPUs (AMD EPYC)."]}}